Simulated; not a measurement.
{"formula": "Mn3Al10", "space_group": "P6_3/mmc", "property": "a calculation that gave no result", "of": {"calculation": "a search for hops in a learned potential", "settings": {"ion": "Al", "by": "vacancy"}}, "method": {"name": "a search for hops in a learned potential, for the crystal as relaxed in r²SCAN", "program": "UPET 0.3.1, and the DFT code"}, "notes": ["The remaining notes are on the crystal's structure and ground state.", "r²SCAN can give a metal moments that are too large, or that the real one lacks, and can choose the wrong order."], "structure": {"cell": {"a": 7.517, "c": 7.864}, "sites": [["Mn", "6h", 0.1173, 0.2346, 0.25], ["Al", "2a", 0, 0, 0], ["Al", "6h", 0.4574, 0.9148, 0.25], ["Al", "12k", 0.2041, 0.4082, 0.5632]], "relaxed_in": "r²SCAN", "starting_structure": "a calculated one from the Materials Project"}, "ground_state": {"method": "r²SCAN", "program": "dft", "energy_above_hull_meV_per_atom": 0, "magnetic_order": "antiferromagnetic"}, "notes_on_the_results": {"notes": ["No barrier is given for Al by vacancies, since the lowest path that was found between Al's own sites needs a hop of 2.94 Å, while Mn's lie 2.44 Å from them, so that a cycle of jumps through those, which isn't tried, may be lower. So DFT had no sound path to calculate. The search ran in the learned potential PET-OMat, in a supercell of 78 atoms that repeats every 10.9 Å, with the crystal's lattice held. The vacancy and its saddles were then relaxed again in a cell of 312 atoms (17.0 Å), whose energies are given. The vacancy is lowest at Al3. It is 0.34 eV higher at Al2 and 0.44 eV higher at Al1. Energies are counted from the vacancy's lowest form. The vacancy's lowest hops are one from Al3 to Al3, of 2.94 Å along c, with its saddle at 0.53 eV; one from Al3 to Al3, of 2.84 Å, at 0.78 eV; one from Al3 to Al1, of 2.70 Å, at 0.89 eV; one from Al3 to Al2, of 2.80 Å, at 1.05 eV; one from Al3 to Al2, of 2.96 Å, at 1.12 eV. Of 8 candidate hops, 7 were followed to a saddle. The search dropped 1 of the 8 beforehand, for lying over about 5 eV halfway or for sliding to another resting place. As the potential relaxes them, without DFT, the hops that it followed to a saddle cross the crystal along c at 0.78 eV, which fails a check and may be far off. That figure doesn't count as a value. Every barrier, place, length and energy here, but the perfect crystal's, comes from structures that the learned potential relaxed and DFT didn't. Within one search, any second potential only recalculates the energies, with no atom moved, and its figures aren't given here."]}, "run_times": {"this_calculation": ["The learned potential PET-OMat, relaxations and nudged elastic bands for a vacancy's hops, then single points of the smaller cell in MACE-MPA-0 (77 atoms, at least 7 paths, minima and saddles relaxed again with 311 atoms): 3.4 min on 16 vCPUs (AMD EPYC)."]}}